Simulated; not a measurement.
{"formula": "Hf4Zn3Ga", "space_group": "Pmm2", "property": "plasma frequency and Fermi velocity", "method": {"name": "r²SCAN", "program": "The DFT code and BoltzTraP2 26.3.1", "known_error": "In our tests on 28 metals, its plasma frequencies missed the measured ones by 13% in the median and were mostly too high, most of all in the magnets Fe and FeSn, at 1.7 and 2.6 times the measured."}, "notes": ["BoltzTraP2 interpolated the bands from 600 irreducible k-points. The sums over the Fermi surface are at 300 K, without spin–orbit coupling. The plasma frequency is Drude's, unscreened. All electrons are taken to have one mean free path λ, which isn't calculated. Correlations that make electrons heavier are left out."], "values": {"plasma_frequency_eV": 4.42, "rms_fermi_velocity_1e5_m_per_s": 4.52, "resistivity_times_mean_free_path_1e-16_ohm_m2": 12.1, "lowest_plasma_frequency_eV": 2.83, "highest_plasma_frequency_eV": 5.88, "resistivity_times_mean_free_path_along_best_axis_1e-16_ohm_m2": 7.11, "resistivity_times_mean_free_path_along_worst_axis_1e-16_ohm_m2": 31.1}, "structure": {"cell": {"a": 3.326, "b": 4.076, "c": 10.715}, "sites": [["Hf", "1a", 0, 0, 0], ["Hf", "1b", 0, 0.5, 0.3296], ["Hf", "1c", 0.5, 0, 0.5019], ["Hf", "1d", 0.5, 0.5, 0.8278], ["Zn", "1a", 0, 0, 0.7332], ["Zn", "1b", 0, 0.5, 0.5966], ["Zn", "1c", 0.5, 0, 0.2352], ["Ga", "1d", 0.5, 0.5, 0.0964]], "relaxed_in": "r²SCAN", "starting_structure": "a calculated one from the Alexandria database"}, "ground_state": {"method": "r²SCAN", "program": "dft", "energy_above_hull_meV_per_atom": 36, "magnetic_order": "none"}, "notes_on_the_results": {"notes": ["The plasma frequency is 5.88 eV along a, 4.00 along b and 2.83 along c, with a root mean square of 4.42. On their own k-mesh, these sums have 0.67 states per eV and atom at the Fermi level.", "The resistivity times λ is 7.11 × 10⁻¹⁶ Ω m² along a, 13.4 along b and 31.1 along c, with a harmonic mean of 12.1."]}, "run_times": {"this_property": ["r²SCAN single point with band energies (8 atoms, 300 k-points, bands at 100 k-points): 44 s on 4 vCPUs (AMD EPYC).", "r²SCAN single point with band energies, 4 runs (8 atoms, 300 k-points): from 20 s (bands at 252 k-points) to 27 s (bands at 600 k-points) on 16 vCPUs (AMD EPYC), summing to 96 s.", "BoltzTraP2, band interpolation and Boltzmann transport, 3 runs (8 atoms): from 5 s (7 bands, 100 irreducible k-points) to 8 s (8 bands, 600 irreducible k-points) on 4 vCPUs (AMD EPYC), summing to 19 s.", "Together these used 30 vCPU-minutes."]}}